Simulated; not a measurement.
{"material": "ZrGa₂ on AlGaN₂(10-10)", "family": "contacts to nitride semiconductors", "design": {"semiconductor": "AlGaN2", "face": "(10-10)", "contact": "ZrGa2"}, "name": "ZrGa₂ on AlGaN₂(10-10)", "semiconductor": "AlGaN2", "semiconductor_face": "(10-10)", "contact": "ZrGa2", "contact_structure": "relaxed from COD 1522709", "contact_space_group": "Cmmm", "spin": "none, so any magnetic order is left out", "terminating_element": null, "segregated_element": null, "method": "Periodic cells of alternating semiconductor and contact, each with two interfaces and its own orientation of the contact, which takes the strain. The learned potential PET-MAD chose each cell's endings and arrangement. Our DFT code then relaxed all but the semiconductor's middle in r²SCAN (with that build's own PAW datasets, at 510 eV). That build's own runs of the bulk crystals set its energies and levels against tables of the crystals' lattices, energies of formation and HSE06 band edges. Those tables and the comparison with measurements were made beforehand, with older builds of our DFT code. A barrier joins r²SCAN's Fermi level to the bulk's HSE06 band edges through the electrostatic potential in that middle, with spin–orbit coupling in the valence edge. It is the named face's, and the interface energy is the mean of that face's and the opposite one's. The interface energy is against the bulk semiconductor and the strained contact, whose strain energy is the learned potential's, at the chemical potentials given, which are in the middle of any range that is left free, and against the pure element for any added atoms. That with no reservoir has each cell at the potentials that favour it least, of those that the two crystals allow with the difference between the two mixed elements held as given. A relaxation has settled once its forces are under 0.12 eV/Å and the next step promises under 0.03 eV, or once they are under 0.35 eV/Å and two steps have gained under 0.03 eV.", "check_against_measurements": {"summary": "This method failed its comparison with measurements on such contacts. Against published electron barriers of 13 contacts on GaN and AlN, it was 1.16 eV off (root mean square), though studies of n-type and p-type layers differ by more than that among themselves. Within one study, the difference between two contacts was 1.00 eV off, which is worse than the 0.42 eV of predicting none. AlGaN₂, BN, most compounds and interface energies are unchecked. That comparison came before the search was made to favour stoichiometric faces, and a rerun of most of its cases was still worse than predicting none. The calculated gaps of GaN and AlN are 3.15 and 5.61 eV, against a measured 3.43 (Liu et al., MRS Proceedings) and 6.02 (Physical Review B 82, 075208, 2010). So these values are this method's, and aren't known to be a real contact's.", "properties": {}}, "notes": ["this face is nonpolar, but the ordered crystal's two sides differ, so the barrier is one side's, and is rough, as the potential's slope in the semiconductor's middle is followed in a straight line to the face", "every interface is clean and at 0 K; the search lets the outer 3 to 4 Å of each crystal mix, which for a reactive metal can take up most or all of the contact, as that may be only 11 Å thick", "the search is short and can miss the lowest arrangement, and the barriers have no image lowering or band bending", "the k-mesh is shifted to leave out the zone's centre, so states at a band's very edge aren't sampled; a negative barrier means that the Fermi level lies in the band, and its size is rough", "VASP supplied the band edges' small steps from the k-mesh to the true extrema, and the spin–orbit shift", "the two mixed elements' chemical potentials differ as the energies of formation of AlN and GaN do, or as nearly as the contact allows", "in choosing the cells, any more or less N than a stoichiometric face has was priced at whichever end of the semiconductor's range of chemical potentials favours it least", "AlGaN₂ is an ordered crystal, which stands for the alloy with equal parts"], "caution": "Some of these results are doubtful; see the notes after them.", "electron_barrier_eV": 1.53, "hole_barrier_eV": 2.66, "hse06_band_gap_eV": 4.18, "interface_energy_J_per_m2": 1.29, "interface_energy_with_no_reservoir_J_per_m2": 1.66, "values_are": "means over the cells", "cells_without_a_result": 0, "barrier_standard_error_eV": 0.16, "barrier_standard_error_is": "from these cells' scatter", "chemical_potentials_against_the_elements_eV": {"Al": -2.42, "Ga": -0.46, "N": -0.83, "Zr": -0.93}, "cells": [{"contact_face": "(021)", "contact_strains_percent": [4.9, 0.1], "area_angstrom2": 64.1, "formula": "Al36Ga72N78Zr19", "electron_barrier_eV": 1.64, "hole_barrier_eV": 2.55, "interface_energy_J_per_m2": 1.33, "rough_electron_barrier_at_the_opposite_face_eV": 1.7, "k_mesh": [4, 4, 1], "largest_force_eV_per_angstrom": 0.049, "relaxation_settled": true, "thickest_mixed_layer_angstrom": 3.8, "contact_atoms": 51, "contact_atoms_over_3.6_angstrom_from_the_semiconductors": 24, "structure_from_the_learned_potential": {"lattice_angstrom": [[6.291, 5.098, 0.0], [-6.291, 5.098, 0.0], [4.302, 1.078, 41.459]], "species": ["Ga", "Ga", "Ga", "Ga", "Ga", "Ga", "Ga", "Zr", "Ga", "Ga", "Zr", "Ga", "N", "Zr", "Zr", "Ga", "N", "N", "N", "Ga", "N", "Zr", "N", "N", "Al", "Al", "Al", "N", "N", "Al", "Ga", "Ga", "N", "N", "N", "Ga", "N", "Ga", "N", "N", "Al", "Al", "N", "Al", "Al", "N", "N", "N", "N", "N", "Ga", "Ga", "Ga", "Ga", "Al", "N", "Al", "N", "Al", "N", "Al", "N", "Ga", "N", "Ga", "N", "Ga", "N", "Ga", "N", "Al", "N", "Al", "N", "Al", "N", "Al", "N", "Ga", "N", "Ga", "N", "Ga", "N", "Ga", "N", "Al", "N", "Al", "N", "Al", "N", "Al", "N", "Ga", "N", "Ga", "N", "Ga", "N", "Ga", "N", "Al", "N", "Al", "N", "Al", "N", "Al", "N", "Ga", "N", "Ga", "N", "Ga", "N", "Ga", "N", "Al", "N", "Al", "N", "Al", "N", "Al", "N", "Ga", "N", "Ga", "N", "Ga", "N", "Ga", "N", "Al", "Al", "Al", "N", "N", "Al", "N", "N", "N", "Ga", "N", "Ga", "N", "N", "Ga", "Ga", "Al", "Al", "N", "N", "N", "Al", "Al", "N", "Ga", "N", "N", "N", "Ga", "Ga", "Ga", "N", "Zr", "Zr", "N", "Ga", "Ga", "Ga", "Ga", "Ga", "Ga", "Zr", "Zr", "Ga", "Ga", "Zr", "Zr", "Ga", "Ga", "Ga", "Ga", "Ga", "Ga", "Zr", "Zr", "Ga", "Ga", "Zr", "Zr", "Ga", "Ga", "Ga", "Ga", "Ga", "Ga", "Zr", "Zr", "Ga", "Ga", "Zr", "Zr"], "cartesian_positions_angstrom": [[-1.574, 2.603, -17.709], [-4.734, 5.569, -17.739], [-3.116, 7.622, -17.542], [0.193, 5.618, -16.787], [5.563, 5.447, -16.721], [-2.475, 4.778, -16.76], [2.274, 7.728, -16.498], [0.714, 2.95, -15.96], [3.878, 3.682, -15.506], [0.016, 7.926, -15.32], [-4.835, 5.242, -14.545], [1.712, 4.981, -14.358], [-0.946, 3.172, -14.367], [4.512, 6.374, -14.327], [-1.313, 5.209, -14.243], [3.03, 2.532, -13.355], [-3.162, 5.608, -13.24], [-0.099, 0.602, -13.164], [2.921, 5.884, -13.099], [0.392, 2.57, -13.084], [0.178, 5.731, -12.974], [1.389, 7.451, -12.88], [3.162, 3.198, -11.504], [-3.274, 3.168, -11.411], [-3.177, 5.042, -11.382], [3.127, 5.105, -11.37], [-0.013, 10.161, -11.364], [0.104, 8.271, -11.359], [0.026, 3.198, -11.324], [0.02, 5.078, -11.236], [-1.538, 7.624, -10.546], [-1.644, 2.523, -10.536], [4.701, 5.649, -10.483], [-1.602, 5.653, -10.472], [-4.722, 5.672, -10.463], [1.617, 2.524, -10.427], [1.593, 5.683, -10.381], [1.602, 7.661, -10.22], [-1.573, 8.291, -8.699], [-1.586, 3.194, -8.69], [4.716, 5.094, -8.643], [-1.59, 5.092, -8.632], [1.591, 3.199, -8.637], [-4.72, 5.129, -8.606], [1.584, 5.086, -8.574], [1.574, 8.339, -8.502], [-0.012, 0.585, -7.732], [-0.012, 5.668, -7.724], [-3.142, 5.682, -7.72], [3.159, 5.674, -7.71], [-0.012, 2.546, -7.743], [-3.125, 7.64, -7.723], [-0.036, 7.636, -7.696], [3.18, 7.637, -7.681], [-0.004, 5.1, -5.893], [-0.001, 3.206, -5.925], [-3.144, 5.111, -5.892], [-3.138, 3.217, -5.892], [3.151, 5.102, -5.887], [3.148, 3.209, -5.914], [-0.002, 0.014, -5.899], [-0.009, 8.313, -5.902], [-1.573, 2.55, -4.994], [4.718, 5.681, -4.994], [1.573, 7.647, -4.994], [1.573, 5.681, -4.994], [1.573, 2.55, -4.994], [-4.718, 5.681, -4.994], [-1.573, 7.647, -4.994], [-1.573, 5.681, -4.994], [1.573, 5.109, -3.178], [1.573, 3.217, -3.178], [-1.573, 5.109, -3.178], [-1.573, 3.217, -3.178], [4.718, 5.109, -3.178], [-1.573, 8.314, -3.178], [-4.718, 5.109, -3.178], [1.573, 8.314, -3.178], [0.0, 2.55, -2.27], [0.0, 0.584, -2.27], [-3.145, 2.55, -2.27], [3.145, 5.681, -2.27], [3.145, 2.55, -2.27], [-3.145, 5.681, -2.27], [0.0, 7.647, -2.27], [0.0, 5.681, -2.27], [3.145, 5.109, -0.454], [3.145, 3.217, -0.454], [0.0, 5.109, -0.454], [0.0, 3.217, -0.454], [0.0, 0.012, -0.454], [0.0, 8.314, -0.454], [-3.145, 5.109, -0.454], [-3.145, 3.217, -0.454], [1.573, 2.55, 0.454], [-4.718, 5.681, 0.454], [-1.573, 2.55, 0.454], [4.718, 5.681, 0.454], [-1.573, 7.647, 0.454], [-1.573, 5.681, 0.454], [1.573, 7.647, 0.454], [1.573, 5.681, 0.454], [4.718, 5.109, 2.27], [-1.573, 8.314, 2.27], [1.573, 5.109, 2.27], [1.573, 3.217, 2.27], [-4.718, 5.109, 2.27], [1.573, 8.314, 2.27], [-1.573, 5.109, 2.27], [-1.573, 3.217, 2.27], [3.145, 2.55, 3.178], [-3.145, 5.681, 3.178], [0.0, 2.55, 3.178], [0.0, 0.584, 3.178], [0.0, 7.647, 3.178], [0.0, 5.681, 3.178], [-3.145, 2.55, 3.178], [3.145, 5.681, 3.178], [0.0, 0.012, 4.994], [0.0, 8.314, 4.994], [3.145, 5.109, 4.994], [3.145, 3.217, 4.994], [-3.145, 5.109, 4.994], [-3.145, 3.217, 4.994], [0.0, 5.109, 4.994], [0.0, 3.217, 4.994], [-1.569, 7.654, 5.887], [-1.569, 5.687, 5.891], [1.568, 2.552, 5.895], [-4.72, 5.689, 5.898], [1.574, 7.647, 5.89], [1.572, 5.682, 5.906], [-1.573, 2.546, 5.897], [4.716, 5.684, 5.921], [-1.565, 5.104, 7.678], [-4.718, 5.116, 7.698], [1.576, 5.102, 7.708], [1.583, 8.321, 7.713], [-1.561, 8.322, 7.714], [4.714, 5.119, 7.744], [1.551, 3.208, 7.74], [-1.583, 3.21, 7.744], [-3.122, 5.675, 8.569], [-3.13, 7.642, 8.578], [-0.002, 5.701, 8.602], [0.016, 7.672, 8.598], [0.018, 0.591, 8.645], [3.113, 5.667, 8.649], [3.127, 7.608, 8.622], [-0.027, 2.541, 8.634], [-3.114, 5.023, 10.322], [-0.044, 5.204, 10.386], [3.162, 3.235, 10.387], [0.036, 8.312, 10.444], [-3.178, 3.149, 10.468], [0.038, 10.214, 10.487], [3.137, 5.115, 10.499], [-0.056, 3.29, 10.578], [1.596, 2.503, 11.144], [4.73, 5.65, 11.253], [-4.586, 5.694, 11.245], [-1.617, 5.674, 11.342], [-1.543, 7.73, 11.324], [-1.658, 2.4, 11.422], [1.537, 7.708, 11.457], [1.491, 5.653, 11.466], [-0.064, 4.135, 12.987], [-3.083, 6.138, 13.021], [1.599, 2.672, 13.125], [1.789, 6.267, 13.565], [-1.333, 8.582, 13.648], [-2.644, 3.446, 13.774], [0.561, 1.173, 14.01], [2.519, 3.77, 14.498], [-0.694, 6.256, 14.69], [1.153, 8.752, 14.919], [4.318, 6.084, 14.959], [-0.443, 3.301, 15.699], [-3.518, 5.79, 15.794], [-1.841, 8.095, 16.446], [1.36, 5.486, 16.448], [0.018, 0.309, 16.981], [-3.147, 2.893, 16.873], [-1.26, 5.442, 17.397], [1.839, 2.827, 17.403], [0.648, 7.999, 17.882], [3.809, 5.46, 17.869], [-3.82, 5.345, 18.515], [-0.724, 2.812, 18.448], [-2.147, 7.574, 19.132], [0.919, 5.025, 19.192], [-0.543, 9.816, 19.861], [2.649, 7.227, 19.782], [1.267, 2.08, 20.426], [-1.817, 4.575, 20.443], [0.102, 7.241, 20.936], [3.176, 4.595, 20.853], [-4.386, 4.64, 21.371], [-1.163, 2.108, 21.412], [-2.563, 7.031, 21.8], [0.66, 4.584, 21.98], [-1.004, 9.458, 22.642], [2.479, 6.916, 22.508], [0.855, 1.346, 23.452], [-2.265, 4.066, 23.33]]}, "structure_relaxed_in_r2scan": {"lattice_angstrom": [[6.291, 5.098, 0.0], [-6.291, 5.098, 0.0], [4.344, 1.123, 41.433]], "species": ["Ga", "Ga", "Ga", "Ga", "Ga", "Ga", "Ga", "Zr", "Ga", "Ga", "Zr", "Ga", "N", "Zr", "Zr", "Ga", "N", "N", "N", "Ga", "N", "Zr", "N", "N", "Al", "Al", "Al", "N", "N", "Al", "Ga", "Ga", "N", "N", "N", "Ga", "N", "Ga", "N", "N", "Al", "Al", "N", "Al", "Al", "N", "N", "N", "N", "N", "Ga", "Ga", "Ga", "Ga", "Al", "N", "Al", "N", "Al", "N", "Al", "N", "Ga", "N", "Ga", "N", "Ga", "N", "Ga", "N", "Al", "N", "Al", "N", "Al", "N", "Al", "N", "Ga", "N", "Ga", "N", "Ga", "N", "Ga", "N", "Al", "N", "Al", "N", "Al", "N", "Al", "N", "Ga", "N", "Ga", "N", "Ga", "N", "Ga", "N", "Al", "N", "Al", "N", "Al", "N", "Al", "N", "Ga", "N", "Ga", "N", "Ga", "N", "Ga", "N", "Al", "N", "Al", "N", "Al", "N", "Al", "N", "Ga", "N", "Ga", "N", "Ga", "N", "Ga", "N", "Al", "Al", "Al", "N", "N", "Al", "N", "N", "N", "Ga", "N", "Ga", "N", "N", "Ga", "Ga", "Al", "Al", "N", "N", "N", "Al", "Al", "N", "Ga", "N", "N", "N", "Ga", "Ga", "Ga", "N", "Zr", "Zr", "N", "Ga", "Ga", "Ga", "Ga", "Ga", "Ga", "Zr", "Zr", "Ga", "Ga", "Zr", "Zr", "Ga", "Ga", "Ga", "Ga", "Ga", "Ga", "Zr", "Zr", "Ga", "Ga", "Zr", "Zr", "Ga", "Ga", "Ga", "Ga", "Ga", "Ga", "Zr", "Zr", "Ga", "Ga", "Zr", "Zr"], "cartesian_positions_angstrom": [[-1.588, 2.588, -17.725], [-4.716, 5.552, -17.785], [-3.069, 7.606, -17.518], [0.042, 5.544, -16.938], [5.572, 5.507, -16.697], [-2.519, 4.703, -16.742], [2.283, 7.698, -16.517], [0.699, 2.957, -15.963], [4.04, 3.661, -15.476], [0.102, 7.769, -15.328], [-4.815, 5.216, -14.538], [1.932, 5.222, -14.878], [-0.855, 3.208, -14.381], [4.569, 6.405, -14.266], [-1.246, 5.276, -14.244], [2.998, 2.57, -13.379], [-3.162, 5.624, -13.26], [-0.062, 0.649, -13.149], [2.87, 5.885, -13.179], [0.474, 2.642, -13.091], [-0.021, 5.829, -12.829], [1.3, 7.358, -12.921], [3.166, 3.214, -11.496], [-3.254, 3.185, -11.399], [-3.174, 5.056, -11.4], [3.109, 5.122, -11.424], [-0.003, 10.18, -11.367], [0.112, 8.308, -11.325], [0.038, 3.212, -11.314], [-0.015, 5.083, -11.176], [-1.532, 7.637, -10.561], [-1.639, 2.536, -10.548], [4.69, 5.666, -10.498], [-1.632, 5.672, -10.417], [-4.718, 5.692, -10.454], [1.631, 2.539, -10.436], [1.595, 5.697, -10.379], [1.616, 7.687, -10.246], [-1.574, 8.303, -8.69], [-1.581, 3.201, -8.677], [4.71, 5.105, -8.667], [-1.603, 5.101, -8.618], [1.594, 3.21, -8.628], [-4.719, 5.134, -8.619], [1.589, 5.101, -8.588], [1.578, 8.343, -8.5], [-0.015, 0.59, -7.735], [-0.01, 5.677, -7.718], [-3.152, 5.691, -7.7], [3.161, 5.682, -7.706], [-0.009, 2.551, -7.75], [-3.123, 7.648, -7.727], [-0.034, 7.646, -7.709], [3.179, 7.643, -7.688], [-0.003, 5.103, -5.901], [-0.001, 3.207, -5.918], [-3.147, 5.11, -5.894], [-3.137, 3.217, -5.884], [3.151, 5.104, -5.896], [3.149, 3.211, -5.906], [-0.004, 0.015, -5.912], [-0.009, 8.313, -5.897], [-1.573, 2.55, -4.994], [4.718, 5.681, -4.994], [1.573, 7.647, -4.994], [1.573, 5.681, -4.994], [1.573, 2.55, -4.994], [-4.718, 5.681, -4.994], [-1.573, 7.647, -4.994], [-1.573, 5.681, -4.994], [1.573, 5.109, -3.178], [1.573, 3.217, -3.178], [-1.573, 5.109, -3.178], [-1.573, 3.217, -3.178], [4.718, 5.109, -3.178], [-1.573, 8.314, -3.178], [-4.718, 5.109, -3.178], [1.573, 8.314, -3.178], [0.0, 2.55, -2.27], [0.0, 0.584, -2.27], [-3.145, 2.55, -2.27], [3.145, 5.681, -2.27], [3.145, 2.55, -2.27], [-3.145, 5.681, -2.27], [0.0, 7.647, -2.27], [0.0, 5.681, -2.27], [3.145, 5.109, -0.454], [3.145, 3.217, -0.454], [0.0, 5.109, -0.454], [0.0, 3.217, -0.454], [0.0, 0.012, -0.454], [0.0, 8.314, -0.454], [-3.145, 5.109, -0.454], [-3.145, 3.217, -0.454], [1.573, 2.55, 0.454], [-4.718, 5.681, 0.454], [-1.573, 2.55, 0.454], [4.718, 5.681, 0.454], [-1.573, 7.647, 0.454], [-1.573, 5.681, 0.454], [1.573, 7.647, 0.454], [1.573, 5.681, 0.454], [4.718, 5.109, 2.27], [-1.573, 8.314, 2.27], [1.573, 5.109, 2.27], [1.573, 3.217, 2.27], [-4.718, 5.109, 2.27], [1.573, 8.314, 2.27], [-1.573, 5.109, 2.27], [-1.573, 3.217, 2.27], [3.145, 2.55, 3.178], [-3.145, 5.681, 3.178], [0.0, 2.55, 3.178], [0.0, 0.584, 3.178], [0.0, 7.647, 3.178], [0.0, 5.681, 3.178], [-3.145, 2.55, 3.178], [3.145, 5.681, 3.178], [0.0, 0.012, 4.994], [0.0, 8.314, 4.994], [3.145, 5.109, 4.994], [3.145, 3.217, 4.994], [-3.145, 5.109, 4.994], [-3.145, 3.217, 4.994], [0.0, 5.109, 4.994], [0.0, 3.217, 4.994], [-1.569, 7.654, 5.898], [-1.569, 5.688, 5.882], [1.567, 2.551, 5.905], [-4.719, 5.689, 5.888], [1.573, 7.647, 5.9], [1.572, 5.683, 5.896], [-1.573, 2.545, 5.908], [4.716, 5.684, 5.913], [-1.566, 5.105, 7.678], [-4.72, 5.119, 7.699], [1.574, 5.103, 7.708], [1.58, 8.322, 7.71], [-1.56, 8.324, 7.711], [4.712, 5.122, 7.749], [1.552, 3.208, 7.736], [-1.582, 3.21, 7.741], [-3.124, 5.681, 8.552], [-3.128, 7.646, 8.595], [-0.003, 5.709, 8.581], [0.015, 7.675, 8.617], [0.018, 0.597, 8.629], [3.11, 5.67, 8.632], [3.123, 7.609, 8.641], [-0.026, 2.546, 8.656], [-3.114, 5.024, 10.318], [-0.037, 5.218, 10.374], [3.165, 3.24, 10.391], [0.032, 8.313, 10.449], [-3.183, 3.154, 10.466], [0.032, 10.217, 10.489], [3.129, 5.122, 10.506], [-0.039, 3.299, 10.551], [1.605, 2.496, 11.157], [4.728, 5.675, 11.215], [-4.59, 5.687, 11.223], [-1.617, 5.681, 11.311], [-1.542, 7.736, 11.362], [-1.656, 2.421, 11.437], [1.535, 7.728, 11.508], [1.482, 5.644, 11.457], [-0.041, 4.153, 12.955], [-3.095, 6.095, 13.022], [1.586, 2.644, 13.128], [1.816, 6.278, 13.572], [-1.354, 8.564, 13.677], [-2.591, 3.45, 13.805], [0.54, 1.17, 14.033], [2.49, 3.741, 14.522], [-0.692, 6.241, 14.661], [1.151, 8.762, 14.911], [4.294, 6.083, 14.976], [-0.454, 3.329, 15.689], [-3.505, 5.762, 15.804], [-1.834, 8.067, 16.431], [1.35, 5.488, 16.417], [0.018, 0.344, 16.968], [-3.138, 2.871, 16.896], [-1.249, 5.446, 17.425], [1.852, 2.834, 17.383], [0.652, 8.049, 17.857], [3.797, 5.427, 17.885], [-3.816, 5.35, 18.508], [-0.698, 2.805, 18.448], [-2.13, 7.61, 19.118], [0.949, 5.062, 19.168], [-0.481, 9.861, 19.845], [2.68, 7.286, 19.763], [1.332, 2.119, 20.387], [-1.769, 4.645, 20.398], [0.12, 7.247, 20.851], [3.212, 4.633, 20.784], [-4.315, 4.712, 21.34], [-1.113, 2.147, 21.39], [-2.513, 7.099, 21.812], [0.687, 4.594, 21.939], [-0.927, 9.486, 22.581], [2.488, 6.955, 22.468], [0.873, 1.362, 23.424], [-2.209, 4.121, 23.309]]}}, {"contact_face": "(021)", "contact_strains_percent": [4.9, 0.1], "area_angstrom2": 64.1, "formula": "Al32Ga68N68Zr18", "electron_barrier_eV": 1.74, "hole_barrier_eV": 2.45, "interface_energy_J_per_m2": 1.48, "rough_electron_barrier_at_the_opposite_face_eV": 1.96, "k_mesh": [4, 4, 1], "largest_force_eV_per_angstrom": 0.083, "relaxation_settled": true, "thickest_mixed_layer_angstrom": 0.0, "contact_atoms": 50, "contact_atoms_over_3.6_angstrom_from_the_semiconductors": 33, "structure_from_the_learned_potential": {"lattice_angstrom": [[6.291, 5.098, 0.0], [-6.291, 5.098, 0.0], [2.077, 0.154, 38.254]], "species": ["Ga", "Ga", "Ga", "Ga", "Zr", "Ga", "Zr", "Zr", "Zr", "Ga", "Ga", "Ga", "Ga", "N", "Ga", "N", "N", "N", "N", "N", "Al", "Al", "N", "N", "Al", "Al", "N", "N", "Ga", "Ga", "N", "N", "Ga", "Ga", "Al", "N", "Al", "N", "Al", "N", "Al", "N", "Ga", "N", "Ga", "N", "Ga", "N", "Ga", "N", "Al", "N", "Al", "N", "Al", "N", "Al", "N", "Ga", "N", "Ga", "N", "Ga", "N", "Ga", "N", "Al", "N", "Al", "N", "Al", "N", "Al", "N", "Ga", "N", "Ga", "N", "Ga", "N", "Ga", "N", "Al", "N", "Al", "N", "Al", "N", "Al", "N", "Ga", "N", "Ga", "N", "Ga", "N", "Ga", "N", "Al", "N", "Al", "N", "Al", "N", "Al", "N", "Ga", "N", "Ga", "N", "Ga", "N", "Ga", "N", "Al", "Al", "Al", "N", "Al", "N", "N", "N", "N", "N", "Ga", "Ga", "N", "Ga", "Ga", "N", "Al", "Al", "N", "N", "Al", "Al", "N", "N", "N", "N", "N", "Ga", "N", "Ga", "Ga", "Ga", "Zr", "Zr", "Ga", "Ga", "Ga", "Ga", "Ga", "Ga", "Zr", "Zr", "Ga", "Ga", "Zr", "Zr", "Ga", "Ga", "Ga", "Ga", "Ga", "Ga", "Zr", "Zr", "Ga", "Ga", "Zr", "Zr", "Ga", "Ga", "Ga", "Ga", "Ga", "Ga", "Zr", "Zr", "Ga", "Ga", "Zr", "Zr", "Ga", "Ga"], "cartesian_positions_angstrom": [[0.069, 7.581, -13.816], [3.337, 5.274, -13.974], [-1.726, 5.042, -13.846], [1.278, 2.602, -13.594], [-3.524, 2.886, -13.082], [3.355, 3.29, -12.238], [-0.043, 9.987, -11.721], [0.099, 4.917, -11.633], [-3.16, 5.739, -11.603], [3.18, 5.753, -11.415], [-1.492, 2.663, -10.578], [1.511, 7.765, -10.498], [1.253, 2.619, -10.482], [-4.878, 5.711, -10.422], [-1.247, 7.707, -10.444], [-1.452, 5.709, -10.406], [4.844, 5.727, -10.395], [1.52, 5.741, -10.354], [-1.588, 3.212, -8.667], [1.577, 8.323, -8.634], [-4.741, 5.113, -8.598], [4.733, 5.115, -8.607], [1.565, 3.207, -8.643], [-1.565, 8.311, -8.636], [-1.559, 5.098, -8.596], [1.576, 5.104, -8.579], [-3.148, 5.682, -7.74], [3.154, 5.677, -7.717], [-3.147, 7.641, -7.747], [3.15, 7.64, -7.735], [-0.002, 0.589, -7.695], [0.001, 5.682, -7.693], [-0.019, 2.548, -7.716], [0.01, 7.643, -7.698], [0.0, 5.104, -5.879], [-0.003, 3.212, -5.91], [-3.146, 5.107, -5.898], [-3.145, 3.212, -5.92], [3.149, 5.103, -5.892], [3.145, 3.207, -5.925], [-0.0, 0.011, -5.881], [0.001, 8.314, -5.902], [-1.573, 2.55, -4.994], [4.718, 5.681, -4.994], [1.573, 7.647, -4.994], [1.573, 5.681, -4.994], [1.573, 2.55, -4.994], [-4.718, 5.681, -4.994], [-1.573, 7.647, -4.994], [-1.573, 5.681, -4.994], [1.573, 5.109, -3.178], [1.573, 3.217, -3.178], [-1.573, 5.109, -3.178], [-1.573, 3.217, -3.178], [4.718, 5.109, -3.178], [-1.573, 8.314, -3.178], [-4.718, 5.109, -3.178], [1.573, 8.314, -3.178], [0.0, 2.55, -2.27], [0.0, 0.584, -2.27], [-3.145, 2.55, -2.27], [3.145, 5.681, -2.27], [3.145, 2.55, -2.27], [-3.145, 5.681, -2.27], [0.0, 7.647, -2.27], [0.0, 5.681, -2.27], [3.145, 5.109, -0.454], [3.145, 3.217, -0.454], [0.0, 5.109, -0.454], [0.0, 3.217, -0.454], [0.0, 0.012, -0.454], [0.0, 8.314, -0.454], [-3.145, 5.109, -0.454], [-3.145, 3.217, -0.454], [1.573, 2.55, 0.454], [-4.718, 5.681, 0.454], [-1.573, 2.55, 0.454], [4.718, 5.681, 0.454], [-1.573, 7.647, 0.454], [-1.573, 5.681, 0.454], [1.573, 7.647, 0.454], [1.573, 5.681, 0.454], [4.718, 5.109, 2.27], [-1.573, 8.314, 2.27], [1.573, 5.109, 2.27], [1.573, 3.217, 2.27], [-4.718, 5.109, 2.27], [1.573, 8.314, 2.27], [-1.573, 5.109, 2.27], [-1.573, 3.217, 2.27], [3.145, 2.55, 3.178], [-3.145, 5.681, 3.178], [0.0, 2.55, 3.178], [0.0, 0.584, 3.178], [0.0, 7.647, 3.178], [0.0, 5.681, 3.178], [-3.145, 2.55, 3.178], [3.145, 5.681, 3.178], [0.0, 0.012, 4.994], [0.0, 8.314, 4.994], [3.145, 5.109, 4.994], [3.145, 3.217, 4.994], [-3.145, 5.109, 4.994], [-3.145, 3.217, 4.994], [0.0, 5.109, 4.994], [0.0, 3.217, 4.994], [-1.572, 7.651, 5.903], [-1.578, 5.685, 5.912], [1.575, 2.544, 5.89], [-4.716, 5.682, 5.919], [1.574, 7.657, 5.893], [1.571, 5.693, 5.874], [-1.575, 2.554, 5.9], [4.721, 5.685, 5.905], [1.567, 5.106, 7.646], [4.726, 5.109, 7.701], [-1.581, 5.11, 7.713], [1.575, 8.32, 7.72], [-4.713, 5.109, 7.734], [-1.574, 3.215, 7.742], [-1.578, 8.311, 7.749], [1.58, 3.211, 7.727], [3.115, 5.701, 8.547], [0.022, 5.693, 8.571], [0.008, 2.525, 8.609], [0.017, 7.666, 8.633], [-0.002, 0.577, 8.644], [3.131, 7.678, 8.642], [-3.151, 7.615, 8.632], [-3.139, 5.668, 8.677], [3.078, 5.066, 10.263], [0.038, 5.068, 10.307], [0.051, 8.342, 10.466], [0.01, 3.189, 10.447], [-0.026, 10.225, 10.468], [-3.103, 5.137, 10.524], [-3.165, 3.243, 10.5], [3.124, 3.192, 10.503], [-1.429, 5.709, 11.296], [4.571, 5.652, 11.219], [1.577, 5.639, 11.4], [-1.54, 7.672, 11.358], [-4.724, 5.734, 11.39], [1.544, 2.604, 11.5], [1.59, 7.705, 11.503], [-1.577, 2.536, 11.335], [3.372, 5.38, 13.015], [-0.084, 5.677, 13.087], [-4.842, 5.283, 13.31], [-1.581, 2.723, 13.79], [-0.639, 8.483, 13.609], [1.13, 2.914, 14.15], [1.406, 5.369, 15.441], [-2.473, 4.961, 14.283], [5.663, 5.705, 15.227], [-4.255, 2.896, 14.938], [3.602, 3.685, 15.411], [-0.77, 6.929, 15.768], [2.356, 1.142, 16.288], [-0.9, 3.714, 16.333], [0.602, 9.07, 17.074], [3.585, 6.339, 16.969], [1.692, 3.678, 17.435], [-1.681, 5.962, 17.933], [-0.099, 1.317, 17.955], [-3.328, 3.678, 17.907], [4.347, 3.724, 18.245], [1.047, 6.376, 18.249], [2.435, 1.635, 19.111], [-0.437, 3.952, 19.114], [-5.401, 4.421, 19.93], [-2.228, 1.812, 19.852], [-0.851, 7.073, 20.343], [2.209, 4.486, 20.222], [0.312, 1.878, 21.012], [-2.792, 4.503, 20.748], [4.688, 4.416, 21.174], [1.597, 7.011, 21.25], [2.959, 2.015, 21.802], [-0.255, 4.551, 21.802], [-4.916, 4.902, 22.828], [-2.038, 2.425, 22.544], [-0.418, 7.819, 23.208], [2.776, 5.172, 23.108], [-2.365, 5.396, 23.899], [0.938, 2.619, 23.77]]}, "structure_relaxed_in_r2scan": {"lattice_angstrom": [[6.291, 5.098, 0.0], [-6.291, 5.098, 0.0], [2.003, 0.015, 38.22]], "species": ["Ga", "Ga", "Ga", "Ga", "Zr", "Ga", "Zr", "Zr", "Zr", "Ga", "Ga", "Ga", "Ga", "N", "Ga", "N", "N", "N", "N", "N", "Al", "Al", "N", "N", "Al", "Al", "N", "N", "Ga", "Ga", "N", "N", "Ga", "Ga", "Al", "N", "Al", "N", "Al", "N", "Al", "N", "Ga", "N", "Ga", "N", "Ga", "N", "Ga", "N", "Al", "N", "Al", "N", "Al", "N", "Al", "N", "Ga", "N", "Ga", "N", "Ga", "N", "Ga", "N", "Al", "N", "Al", "N", "Al", "N", "Al", "N", "Ga", "N", "Ga", "N", "Ga", "N", "Ga", "N", "Al", "N", "Al", "N", "Al", "N", "Al", "N", "Ga", "N", "Ga", "N", "Ga", "N", "Ga", "N", "Al", "N", "Al", "N", "Al", "N", "Al", "N", "Ga", "N", "Ga", "N", "Ga", "N", "Ga", "N", "Al", "Al", "Al", "N", "Al", "N", "N", "N", "N", "N", "Ga", "Ga", "N", "Ga", "Ga", "N", "Al", "Al", "N", "N", "Al", "Al", "N", "N", "N", "N", "N", "Ga", "N", "Ga", "Ga", "Ga", "Zr", "Zr", "Ga", "Ga", "Ga", "Ga", "Ga", "Ga", "Zr", "Zr", "Ga", "Ga", "Zr", "Zr", "Ga", "Ga", "Ga", "Ga", "Ga", "Ga", "Zr", "Zr", "Ga", "Ga", "Zr", "Zr", "Ga", "Ga", "Ga", "Ga", "Ga", "Ga", "Zr", "Zr", "Ga", "Ga", "Zr", "Zr", "Ga", "Ga"], "cartesian_positions_angstrom": [[0.099, 7.606, -13.81], [3.416, 5.332, -13.933], [-1.675, 5.168, -13.823], [1.301, 2.685, -13.584], [-3.494, 2.908, -13.056], [3.486, 3.249, -12.295], [-0.034, 9.902, -11.786], [0.089, 4.831, -11.644], [-3.173, 5.709, -11.57], [3.172, 5.666, -11.394], [-1.493, 2.63, -10.586], [1.477, 7.771, -10.515], [1.276, 2.62, -10.483], [-4.886, 5.714, -10.412], [-1.254, 7.702, -10.422], [-1.446, 5.703, -10.394], [4.837, 5.726, -10.394], [1.512, 5.762, -10.364], [-1.586, 3.213, -8.663], [1.571, 8.33, -8.631], [-4.748, 5.117, -8.606], [4.734, 5.118, -8.618], [1.571, 3.216, -8.63], [-1.57, 8.316, -8.606], [-1.556, 5.098, -8.602], [1.571, 5.113, -8.598], [-3.15, 5.682, -7.731], [3.151, 5.683, -7.714], [-3.148, 7.641, -7.742], [3.146, 7.645, -7.748], [-0.005, 0.597, -7.686], [0.002, 5.687, -7.688], [-0.018, 2.553, -7.726], [0.01, 7.648, -7.702], [0.0, 5.105, -5.89], [-0.003, 3.213, -5.902], [-3.147, 5.105, -5.908], [-3.145, 3.21, -5.912], [3.147, 5.104, -5.904], [3.144, 3.208, -5.908], [-0.001, 0.013, -5.89], [0.002, 8.314, -5.89], [-1.573, 2.55, -4.994], [4.718, 5.681, -4.994], [1.573, 7.647, -4.994], [1.573, 5.681, -4.994], [1.573, 2.55, -4.994], [-4.718, 5.681, -4.994], [-1.573, 7.647, -4.994], [-1.573, 5.681, -4.994], [1.573, 5.109, -3.178], [1.573, 3.217, -3.178], [-1.573, 5.109, -3.178], [-1.573, 3.217, -3.178], [4.718, 5.109, -3.178], [-1.573, 8.314, -3.178], [-4.718, 5.109, -3.178], [1.573, 8.314, -3.178], [0.0, 2.55, -2.27], [0.0, 0.584, -2.27], [-3.145, 2.55, -2.27], [3.145, 5.681, -2.27], [3.145, 2.55, -2.27], [-3.145, 5.681, -2.27], [0.0, 7.647, -2.27], [0.0, 5.681, -2.27], [3.145, 5.109, -0.454], [3.145, 3.217, -0.454], [0.0, 5.109, -0.454], [0.0, 3.217, -0.454], [0.0, 0.012, -0.454], [0.0, 8.314, -0.454], [-3.145, 5.109, -0.454], [-3.145, 3.217, -0.454], [1.573, 2.55, 0.454], [-4.718, 5.681, 0.454], [-1.573, 2.55, 0.454], [4.718, 5.681, 0.454], [-1.573, 7.647, 0.454], [-1.573, 5.681, 0.454], [1.573, 7.647, 0.454], [1.573, 5.681, 0.454], [4.718, 5.109, 2.27], [-1.573, 8.314, 2.27], [1.573, 5.109, 2.27], [1.573, 3.217, 2.27], [-4.718, 5.109, 2.27], [1.573, 8.314, 2.27], [-1.573, 5.109, 2.27], [-1.573, 3.217, 2.27], [3.145, 2.55, 3.178], [-3.145, 5.681, 3.178], [0.0, 2.55, 3.178], [0.0, 0.584, 3.178], [0.0, 7.647, 3.178], [0.0, 5.681, 3.178], [-3.145, 2.55, 3.178], [3.145, 5.681, 3.178], [0.0, 0.012, 4.994], [0.0, 8.314, 4.994], [3.145, 5.109, 4.994], [3.145, 3.217, 4.994], [-3.145, 5.109, 4.994], [-3.145, 3.217, 4.994], [0.0, 5.109, 4.994], [0.0, 3.217, 4.994], [-1.573, 7.654, 5.917], [-1.577, 5.689, 5.901], [1.576, 2.545, 5.902], [-4.716, 5.684, 5.909], [1.574, 7.657, 5.904], [1.571, 5.694, 5.865], [-1.575, 2.555, 5.912], [4.721, 5.687, 5.898], [1.568, 5.112, 7.651], [4.725, 5.116, 7.711], [-1.584, 5.118, 7.716], [1.578, 8.325, 7.714], [-4.713, 5.116, 7.737], [-1.574, 3.221, 7.737], [-1.575, 8.316, 7.748], [1.584, 3.216, 7.721], [3.116, 5.712, 8.538], [0.019, 5.703, 8.55], [0.01, 2.536, 8.626], [0.023, 7.674, 8.655], [0.001, 0.589, 8.629], [3.13, 7.685, 8.662], [-3.149, 7.631, 8.66], [-3.142, 5.683, 8.662], [3.068, 5.102, 10.282], [0.027, 5.09, 10.306], [0.067, 8.351, 10.46], [0.015, 3.208, 10.438], [-0.025, 10.232, 10.472], [-3.104, 5.149, 10.529], [-3.162, 3.252, 10.497], [3.128, 3.222, 10.506], [-1.441, 5.744, 11.26], [4.585, 5.678, 11.194], [1.555, 5.661, 11.359], [-1.527, 7.699, 11.385], [-4.726, 5.748, 11.373], [1.548, 2.622, 11.516], [1.609, 7.707, 11.571], [-1.574, 2.547, 11.351], [3.458, 5.331, 13.046], [-0.061, 5.702, 13.071], [-4.819, 5.256, 13.29], [-1.56, 2.758, 13.751], [-0.612, 8.524, 13.581], [1.206, 2.949, 14.112], [1.385, 5.345, 15.442], [-2.472, 4.967, 14.236], [5.721, 5.736, 15.194], [-4.279, 2.871, 14.857], [3.647, 3.674, 15.453], [-0.78, 6.881, 15.711], [2.388, 1.134, 16.27], [-0.909, 3.739, 16.301], [0.566, 9.001, 16.987], [3.572, 6.355, 16.866], [1.691, 3.668, 17.465], [-1.664, 5.984, 17.881], [-0.078, 1.295, 17.933], [-3.357, 3.675, 17.859], [4.346, 3.742, 18.283], [1.07, 6.37, 18.266], [2.451, 1.622, 19.101], [-0.472, 3.963, 19.114], [-5.387, 4.401, 19.85], [-2.253, 1.786, 19.759], [-0.858, 7.06, 20.338], [2.196, 4.446, 20.215], [0.285, 1.842, 20.966], [-2.807, 4.464, 20.745], [4.719, 4.418, 21.201], [1.583, 6.976, 21.24], [2.945, 1.994, 21.8], [-0.282, 4.513, 21.811], [-4.925, 4.877, 22.798], [-2.095, 2.36, 22.487], [-0.434, 7.751, 23.191], [2.745, 5.082, 23.097], [-2.418, 5.328, 23.925], [0.895, 2.584, 23.726]]}}, {"contact_face": "(010)", "contact_strains_percent": [4.5, -6.7], "area_angstrom2": 64.1, "formula": "Al36Ga73N76Zr20", "electron_barrier_eV": 1.21, "hole_barrier_eV": 2.97, "interface_energy_J_per_m2": 1.07, "rough_electron_barrier_at_the_opposite_face_eV": 1.44, "k_mesh": [4, 4, 1], "largest_force_eV_per_angstrom": 0.064, "relaxation_settled": true, "thickest_mixed_layer_angstrom": 1.8, "contact_atoms": 54, "contact_atoms_over_3.6_angstrom_from_the_semiconductors": 36, "structure_from_the_learned_potential": {"lattice_angstrom": [[3.145, 5.098, 0.0], [-9.436, 5.098, 0.0], [4.744, -2.415, 41.598]], "species": ["Ga", "Zr", "Zr", "Zr", "Ga", "Zr", "Ga", "Ga", "Ga", "Ga", "Ga", "Ga", "Zr", "Zr", "Zr", "Zr", "Ga", "N", "Ga", "N", "Ga", "Ga", "N", "N", "N", "Al", "Al", "N", "N", "Al", "Al", "N", "Ga", "N", "N", "N", "N", "Ga", "Ga", "Ga", "N", "Al", "Al", "N", "Al", "Al", "N", "N", "N", "N", "N", "N", "Ga", "Ga", "Ga", "Ga", "Al", "N", "Al", "N", "Al", "N", "Al", "N", "Ga", "N", "Ga", "N", "Ga", "N", "Ga", "N", "Al", "N", "Al", "N", "Al", "N", "Al", "N", "Ga", "N", "Ga", "N", "Ga", "N", "Ga", "N", "Al", "N", "Al", "N", "Al", "N", "Al", "N", "Ga", "N", "Ga", "N", "Ga", "N", "Ga", "N", "Al", "N", "Al", "N", "Al", "N", "Al", "N", "Ga", "N", "Ga", "N", "Ga", "N", "Ga", "N", "Al", "N", "Al", "N", "Al", "N", "Al", "N", "Ga", "N", "Ga", "N", "Ga", "N", "Ga", "N", "Al", "Al", "Al", "Al", "N", "N", "N", "N", "N", "Ga", "Ga", "N", "N", "N", "Ga", "Ga", "Al", "N", "N", "Al", "Al", "Al", "N", "N", "N", "N", "N", "Ga", "N", "Ga", "Zr", "Zr", "Ga", "Zr", "Ga", "Zr", "Ga", "Ga", "Ga", "Ga", "Ga", "Ga", "Ga", "Ga", "Ga", "Zr", "Zr", "Zr", "Zr", "Ga", "Ga", "Ga", "Ga", "Ga", "Ga", "Ga", "Ga", "Zr", "Zr", "Zr", "Zr", "Ga", "Ga", "Ga", "Ga", "Ga", "Ga", "Ga", "Ga"], "cartesian_positions_angstrom": [[-4.99, 7.712, -17.329], [-1.672, 2.462, -17.79], [1.982, 3.86, -17.718], [-6.508, 5.124, -17.555], [-0.263, 5.32, -17.047], [-2.784, 6.116, -17.595], [-4.228, 3.587, -17.672], [0.479, 1.028, -16.759], [-2.802, 8.111, -15.654], [-6.855, 7.427, -15.589], [0.021, 3.296, -15.558], [-2.858, 3.421, -15.536], [1.608, 5.915, -14.599], [-1.582, 5.637, -14.368], [-4.764, 5.699, -14.547], [-7.892, 4.771, -14.372], [0.41, 2.514, -13.203], [-0.014, 0.48, -13.189], [-6.461, 7.563, -13.118], [0.089, 5.823, -13.14], [-3.473, 2.737, -13.184], [-3.122, 7.757, -13.134], [-6.304, 5.509, -13.13], [-3.223, 5.734, -13.1], [0.019, 3.215, -11.421], [0.028, 5.118, -11.369], [-6.304, 10.168, -11.348], [-6.292, 8.272, -11.328], [-3.155, 3.252, -11.375], [-3.158, 5.136, -11.31], [-6.29, 5.07, -11.294], [-3.148, 8.286, -11.29], [-1.56, 2.544, -10.507], [1.582, 5.679, -10.457], [-1.552, 5.676, -10.458], [-7.882, 5.663, -10.443], [-4.73, 5.667, -10.413], [-7.882, 7.624, -10.413], [-1.556, 7.631, -10.408], [-4.729, 7.615, -10.407], [-1.571, 3.201, -8.678], [1.575, 5.11, -8.621], [-1.564, 5.095, -8.624], [1.567, 3.214, -8.629], [-7.871, 5.096, -8.605], [-4.72, 5.097, -8.592], [-4.713, 3.206, -8.618], [-4.722, 8.302, -8.617], [0.002, 5.676, -7.726], [-3.137, 5.673, -7.722], [-0.004, 0.583, -7.719], [-6.298, 5.677, -7.715], [-3.132, 2.542, -7.719], [-0.009, 2.547, -7.719], [-3.144, 7.637, -7.704], [-6.298, 7.641, -7.704], [-3.142, 5.104, -5.893], [-3.142, 3.21, -5.913], [0.001, 5.107, -5.896], [-0.003, 3.212, -5.913], [-6.292, 5.106, -5.89], [-3.145, 8.31, -5.904], [-0.001, 0.011, -5.893], [-6.292, 8.312, -5.904], [-4.718, 2.55, -4.994], [-1.573, 5.681, -4.994], [-1.573, 2.55, -4.994], [1.573, 5.681, -4.994], [-4.718, 7.647, -4.994], [-4.718, 5.681, -4.994], [1.573, 2.55, -4.994], [-7.864, 5.681, -4.994], [-1.573, 5.109, -3.178], [-1.573, 3.217, -3.178], [1.573, 5.109, -3.178], [1.573, 3.217, -3.178], [-4.718, 5.109, -3.178], [-4.718, 3.217, -3.178], [-7.864, 5.109, -3.178], [-4.718, 8.314, -3.178], [-3.145, 2.55, -2.27], [0.0, 5.681, -2.27], [0.0, 2.55, -2.27], [0.0, 0.584, -2.27], [-3.145, 7.647, -2.27], [-3.145, 5.681, -2.27], [-6.291, 7.647, -2.27], [-6.291, 5.681, -2.27], [0.0, 5.109, -0.454], [0.0, 3.217, -0.454], [0.0, 0.012, -0.454], [-6.291, 8.314, -0.454], [-3.145, 5.109, -0.454], [-3.145, 3.217, -0.454], [-6.291, 5.109, -0.454], [-3.145, 8.314, -0.454], [-1.573, 2.55, 0.454], [1.573, 5.681, 0.454], [1.573, 2.55, 0.454], [-7.864, 5.681, 0.454], [-4.718, 2.55, 0.454], [-1.573, 5.681, 0.454], [-4.718, 7.647, 0.454], [-4.718, 5.681, 0.454], [1.573, 5.109, 2.27], [1.573, 3.217, 2.27], [-7.864, 5.109, 2.27], [-4.718, 8.314, 2.27], [-1.573, 5.109, 2.27], [-1.573, 3.217, 2.27], [-4.718, 5.109, 2.27], [-4.718, 3.217, 2.27], [0.0, 2.55, 3.178], [0.0, 0.584, 3.178], [-6.291, 7.647, 3.178], [-6.291, 5.681, 3.178], [-3.145, 2.55, 3.178], [0.0, 5.681, 3.178], [-3.145, 7.647, 3.178], [-3.145, 5.681, 3.178], [0.0, 0.012, 4.994], [-6.291, 8.314, 4.994], [-6.291, 5.109, 4.994], [-3.145, 8.314, 4.994], [0.0, 5.109, 4.994], [0.0, 3.217, 4.994], [-3.145, 5.109, 4.994], [-3.145, 3.217, 4.994], [1.576, 2.547, 5.879], [-7.86, 5.681, 5.909], [-4.713, 7.649, 5.893], [-4.718, 5.684, 5.916], [-1.578, 2.551, 5.881], [1.569, 5.686, 5.905], [-4.721, 2.555, 5.894], [-1.576, 5.688, 5.913], [-7.851, 5.099, 7.703], [1.566, 5.104, 7.696], [-4.715, 5.114, 7.714], [-1.583, 5.111, 7.707], [1.581, 3.213, 7.714], [-4.698, 8.304, 7.739], [-1.592, 3.217, 7.721], [-4.724, 3.223, 7.738], [0.0, 0.582, 8.586], [-0.004, 2.533, 8.55], [-6.279, 7.632, 8.598], [-6.283, 5.671, 8.645], [-0.014, 5.687, 8.627], [-3.146, 5.694, 8.65], [-3.162, 2.547, 8.611], [-3.132, 7.661, 8.662], [-6.267, 10.227, 10.375], [-0.046, 3.205, 10.379], [-6.234, 8.336, 10.423], [-0.036, 5.109, 10.414], [-3.161, 5.152, 10.438], [-6.282, 5.145, 10.465], [-3.079, 8.326, 10.547], [-3.197, 3.226, 10.485], [1.57, 5.612, 11.273], [-7.876, 5.72, 11.297], [-4.718, 5.761, 11.362], [-1.588, 2.523, 11.364], [-1.582, 5.636, 11.418], [-4.703, 7.765, 11.514], [-7.877, 7.761, 11.557], [-1.54, 7.704, 11.833], [-4.945, 9.664, 13.198], [-1.905, 4.517, 13.365], [-4.557, 5.576, 13.355], [1.676, 5.782, 13.456], [0.358, 3.147, 13.891], [-2.558, 6.654, 14.913], [-4.161, 3.619, 14.995], [-6.418, 5.188, 15.079], [2.411, 3.778, 15.244], [0.664, 1.067, 15.311], [-4.937, 7.404, 15.412], [-1.736, 2.598, 15.437], [-0.237, 5.286, 15.453], [-2.288, 4.566, 17.243], [-2.906, 8.363, 17.188], [-6.998, 7.009, 17.326], [1.772, 5.739, 17.375], [-4.586, 5.854, 17.756], [-5.328, 9.544, 17.829], [0.077, 3.251, 17.775], [-0.602, 7.051, 17.784], [-4.18, 3.928, 19.506], [-4.954, 7.662, 19.581], [0.503, 1.346, 19.605], [-0.252, 5.123, 19.588], [-2.541, 6.462, 19.957], [-6.574, 5.151, 19.958], [2.124, 3.88, 20.038], [-1.877, 2.593, 20.057], [-2.994, 8.359, 21.87], [-6.907, 7.06, 21.949], [1.661, 5.757, 22.039], [-2.195, 4.566, 21.998], [-4.54, 5.822, 21.834], [-5.377, 9.548, 22.021], [0.116, 3.224, 21.933], [-0.64, 7.171, 22.052]]}, "structure_relaxed_in_r2scan": {"lattice_angstrom": [[3.145, 5.098, 0.0], [-9.436, 5.098, 0.0], [4.758, -2.658, 41.56]], "species": ["Ga", "Zr", "Zr", "Zr", "Ga", "Zr", "Ga", "Ga", "Ga", "Ga", "Ga", "Ga", "Zr", "Zr", "Zr", "Zr", "Ga", "N", "Ga", "N", "Ga", "Ga", "N", "N", "N", "Al", "Al", "N", "N", "Al", "Al", "N", "Ga", "N", "N", "N", "N", "Ga", "Ga", "Ga", "N", "Al", "Al", "N", "Al", "Al", "N", "N", "N", "N", "N", "N", "Ga", "Ga", "Ga", "Ga", "Al", "N", "Al", "N", "Al", "N", "Al", "N", "Ga", "N", "Ga", "N", "Ga", "N", "Ga", "N", "Al", "N", "Al", "N", "Al", "N", "Al", "N", "Ga", "N", "Ga", "N", "Ga", "N", "Ga", "N", "Al", "N", "Al", "N", "Al", "N", "Al", "N", "Ga", "N", "Ga", "N", "Ga", "N", "Ga", "N", "Al", "N", "Al", "N", "Al", "N", "Al", "N", "Ga", "N", "Ga", "N", "Ga", "N", "Ga", "N", "Al", "N", "Al", "N", "Al", "N", "Al", "N", "Ga", "N", "Ga", "N", "Ga", "N", "Ga", "N", "Al", "Al", "Al", "Al", "N", "N", "N", "N", "N", "Ga", "Ga", "N", "N", "N", "Ga", "Ga", "Al", "N", "N", "Al", "Al", "Al", "N", "N", "N", "N", "N", "Ga", "N", "Ga", "Zr", "Zr", "Ga", "Zr", "Ga", "Zr", "Ga", "Ga", "Ga", "Ga", "Ga", "Ga", "Ga", "Ga", "Ga", "Zr", "Zr", "Zr", "Zr", "Ga", "Ga", "Ga", "Ga", "Ga", "Ga", "Ga", "Ga", "Zr", "Zr", "Zr", "Zr", "Ga", "Ga", "Ga", "Ga", "Ga", "Ga", "Ga", "Ga"], "cartesian_positions_angstrom": [[-4.946, 7.924, -17.369], [-1.689, 2.597, -17.77], [2.058, 4.069, -17.656], [-6.46, 5.304, -17.616], [-0.285, 5.392, -17.166], [-2.699, 6.459, -17.722], [-4.124, 3.935, -17.503], [0.509, 1.155, -16.676], [-2.753, 8.24, -15.664], [-6.785, 7.477, -15.644], [-0.054, 3.379, -15.52], [-2.845, 3.317, -15.394], [1.601, 5.913, -14.56], [-1.589, 5.663, -14.43], [-4.793, 5.618, -14.506], [-7.953, 4.717, -14.406], [0.394, 2.529, -13.204], [0.001, 0.507, -13.166], [-6.504, 7.568, -13.146], [0.03, 5.739, -13.123], [-3.372, 2.653, -13.148], [-3.155, 7.785, -13.166], [-6.338, 5.534, -13.128], [-3.202, 5.766, -13.115], [0.007, 3.197, -11.385], [0.007, 5.084, -11.361], [-6.303, 10.168, -11.353], [-6.293, 8.275, -11.328], [-3.157, 3.247, -11.346], [-3.157, 5.136, -11.333], [-6.302, 5.076, -11.308], [-3.146, 8.293, -11.299], [-1.566, 2.53, -10.494], [1.569, 5.669, -10.446], [-1.564, 5.677, -10.442], [-7.883, 5.664, -10.427], [-4.73, 5.673, -10.418], [-7.879, 7.624, -10.423], [-1.566, 7.632, -10.42], [-4.729, 7.623, -10.427], [-1.574, 3.197, -8.656], [1.57, 5.104, -8.627], [-1.571, 5.093, -8.629], [1.568, 3.208, -8.618], [-7.872, 5.095, -8.614], [-4.721, 5.098, -8.609], [-4.717, 3.205, -8.612], [-4.721, 8.299, -8.612], [-0.002, 5.675, -7.719], [-3.142, 5.674, -7.716], [-0.007, 0.58, -7.714], [-6.297, 5.676, -7.712], [-3.138, 2.54, -7.721], [-0.009, 2.543, -7.721], [-3.146, 7.636, -7.711], [-6.296, 7.638, -7.711], [-3.144, 5.104, -5.9], [-3.143, 3.209, -5.904], [-0.0, 5.105, -5.902], [-0.002, 3.21, -5.904], [-6.292, 5.104, -5.898], [-3.145, 8.308, -5.898], [-0.002, 0.009, -5.9], [-6.292, 8.309, -5.898], [-4.718, 2.55, -4.994], [-1.573, 5.681, -4.994], [-1.573, 2.55, -4.994], [1.573, 5.681, -4.994], [-4.718, 7.647, -4.994], [-4.718, 5.681, -4.994], [1.573, 2.55, -4.994], [-7.864, 5.681, -4.994], [-1.573, 5.109, -3.178], [-1.573, 3.217, -3.178], [1.573, 5.109, -3.178], [1.573, 3.217, -3.178], [-4.718, 5.109, -3.178], [-4.718, 3.217, -3.178], [-7.864, 5.109, -3.178], [-4.718, 8.314, -3.178], [-3.145, 2.55, -2.27], [0.0, 5.681, -2.27], [0.0, 2.55, -2.27], [0.0, 0.584, -2.27], [-3.145, 7.647, -2.27], [-3.145, 5.681, -2.27], [-6.291, 7.647, -2.27], [-6.291, 5.681, -2.27], [0.0, 5.109, -0.454], [0.0, 3.217, -0.454], [0.0, 0.012, -0.454], [-6.291, 8.314, -0.454], [-3.145, 5.109, -0.454], [-3.145, 3.217, -0.454], [-6.291, 5.109, -0.454], [-3.145, 8.314, -0.454], [-1.573, 2.55, 0.454], [1.573, 5.681, 0.454], [1.573, 2.55, 0.454], [-7.864, 5.681, 0.454], [-4.718, 2.55, 0.454], [-1.573, 5.681, 0.454], [-4.718, 7.647, 0.454], [-4.718, 5.681, 0.454], [1.573, 5.109, 2.27], [1.573, 3.217, 2.27], [-7.864, 5.109, 2.27], [-4.718, 8.314, 2.27], [-1.573, 5.109, 2.27], [-1.573, 3.217, 2.27], [-4.718, 5.109, 2.27], [-4.718, 3.217, 2.27], [0.0, 2.55, 3.178], [0.0, 0.584, 3.178], [-6.291, 7.647, 3.178], [-6.291, 5.681, 3.178], [-3.145, 2.55, 3.178], [0.0, 5.681, 3.178], [-3.145, 7.647, 3.178], [-3.145, 5.681, 3.178], [0.0, 0.012, 4.994], [-6.291, 8.314, 4.994], [-6.291, 5.109, 4.994], [-3.145, 8.314, 4.994], [0.0, 5.109, 4.994], [0.0, 3.217, 4.994], [-3.145, 5.109, 4.994], [-3.145, 3.217, 4.994], [1.574, 2.549, 5.894], [-7.86, 5.684, 5.896], [-4.712, 7.65, 5.905], [-4.716, 5.687, 5.903], [-1.577, 2.552, 5.896], [1.569, 5.688, 5.895], [-4.722, 2.555, 5.905], [-1.575, 5.688, 5.902], [-7.856, 5.109, 7.709], [1.564, 5.112, 7.707], [-4.716, 5.118, 7.718], [-1.584, 5.114, 7.714], [1.575, 3.218, 7.71], [-4.698, 8.312, 7.73], [-1.595, 3.219, 7.714], [-4.728, 3.225, 7.726], [-0.002, 0.597, 8.576], [-0.01, 2.545, 8.583], [-6.281, 7.645, 8.61], [-6.284, 5.685, 8.622], [-0.015, 5.688, 8.617], [-3.147, 5.703, 8.636], [-3.165, 2.548, 8.628], [-3.135, 7.669, 8.677], [-6.273, 10.256, 10.392], [-0.048, 3.213, 10.394], [-6.235, 8.365, 10.394], [-0.032, 5.116, 10.433], [-3.162, 5.146, 10.444], [-6.284, 5.168, 10.462], [-3.089, 8.351, 10.529], [-3.202, 3.224, 10.447], [1.566, 5.63, 11.265], [-7.865, 5.767, 11.267], [-4.718, 5.781, 11.334], [-1.605, 2.541, 11.437], [-1.586, 5.678, 11.387], [-4.715, 7.792, 11.517], [-7.863, 7.788, 11.564], [-1.547, 7.719, 11.805], [-5.043, 9.658, 13.222], [-1.905, 4.55, 13.366], [-4.596, 5.618, 13.353], [1.705, 5.689, 13.497], [0.284, 3.134, 13.867], [-2.555, 6.72, 14.848], [-4.15, 3.653, 14.934], [-6.458, 5.072, 15.085], [2.283, 3.695, 15.355], [0.669, 1.101, 15.348], [-4.934, 7.411, 15.501], [-1.775, 2.575, 15.436], [-0.238, 5.306, 15.467], [-2.257, 4.557, 17.246], [-2.877, 8.345, 17.196], [-6.978, 6.955, 17.404], [1.81, 5.732, 17.354], [-4.544, 5.858, 17.78], [-5.306, 9.489, 17.822], [0.117, 3.242, 17.71], [-0.54, 7.071, 17.748], [-4.145, 3.892, 19.492], [-4.924, 7.655, 19.619], [0.531, 1.311, 19.578], [-0.203, 5.124, 19.552], [-2.512, 6.45, 19.877], [-6.525, 5.11, 19.925], [2.146, 3.842, 19.979], [-1.817, 2.615, 19.982], [-3.005, 8.273, 21.823], [-6.851, 7.018, 21.934], [1.718, 5.775, 21.92], [-2.128, 4.575, 21.931], [-4.489, 5.765, 21.826], [-5.336, 9.59, 21.97], [0.166, 3.165, 21.867], [-0.605, 7.17, 21.981]]}}], "notes_on_the_results": {"notes": ["in 2 of its 3 cells the two crystals have mixed, so the interface isn't abrupt: the barrier there is that of the mixed layer found, and not of the contact's own crystal and face, and the interface energy includes the heat of that reaction, as far as this thin cell and short search let it go", "the search could add or remove atoms at the chemical potentials given, as if from a reservoir, and the interface energy includes what that gained; had the two crystals been their only source, with pure elements left over or the alloy's proportions shifted, the same cells would give 1.66 J/m², or less if those elements reacted in turn"]}, "run_times": ["structure search with the learned potential PET-MAD, 3 runs (186 to 205 atoms): 828 to 1,088 s each on 16 vCPUs (AMD EPYC).", "r²SCAN relaxation of a contact's cell in our DFT code, 3 runs (186 to 205 atoms): 213 to 260 s each on 16 vCPUs (AMD EPYC, Intel Xeon).", "r²SCAN single point of a contact's cell in our DFT code, 3 runs (186 to 205 atoms): 79 to 180 s each on 32 vCPUs (AMD EPYC, Intel Xeon).", "r²SCAN single point of the bulk semiconductor in our DFT code (4 atoms): 4 s on 16 vCPUs (AMD EPYC).", "r²SCAN single points of the bulk references in our DFT code, 3 runs (2 to 6 atoms): 4 to 8 s each on 8 vCPUs (AMD EPYC).", "r²SCAN single points of the bulk references in our DFT code, 3 runs (1 to 4 atoms): 4 to 7 s each on 16 vCPUs (AMD EPYC)."]}